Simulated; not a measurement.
{"series": "Al(CH3CH(CH2)CH3)2(CH3CH(CH3)O)* → Al(CH3CH(CH2)CH3)2* + CH3CH(CH3)O* (CH3CH(CH2)CH3 is isobutyl, C4H9), on the clean faces of conductors", "what_changes": "the face", "about": "These values are gathered from the members' own records, and the series may have further members that aren't given here. A pair of members is compared in the methods that have both. The methods disagree on it if two put it in opposite orders, each by more than any stated margin, and it's otherwise too close to tell if one is within that margin. Signs are counted likewise. A percentage is null where the mean size is within the margin. Agreement between methods doesn't show that they're right.", "quantities": [{"quantity": "the reaction's energy, in eV", "methods_and_checks": ["Plane-wave PAW DFT. rev-vdW-DF2 made the structures and vibrations, from starts that learned potentials proposed, and r²SCAN+rVV10, optB88-vdW and RPBE are single points on those structures. optB88-vdW is close kin to rev-vdW-DF2, so their agreement shows little, and RPBE has no dispersion, so it binds large fragments too weakly. A star marks what is adsorbed. Each fragment is alone in its cell on a clean face, where a film that grows is crowded and rough. Energies are electronic, with no zero-point energy unless they say so. Against 9 binding energies of H, O and small molecules on Ru, Rh and Ir, derived from measurements, the mean absolute error was 0.33 eV (29% of the mean size) in rev-vdW-DF2, 0.49 (43%) in r²SCAN+rVV10, 0.33 (29%) in optB88-vdW and 0.29 (25%) in RPBE. In rev-vdW-DF2, all of them were too strong. RPBE's error is mostly that of NH₃ and two alkanes, which it binds too weakly or not at all. In rev-vdW-DF2, 7 differences between them of over 0.2 eV (0.61 on average) were 25% off, and 100% had the right sign. So rev-vdW-DF2 missed our pass mark (0.2 eV and 25%, with differences under 50% off and 85% right in sign). Trends between faces are barely tested. No measured case had a halogen, a precursor or a large ligand, or was on Mo or a compound. In all 26 whole reactions that were checked against tabulated enthalpies (of metal halides, carbonyls and RuO₄), all four methods put the way from the gaseous precursor to the film too far uphill, by a mean 1.6 to 1.9 eV a molecule (47% to 57% of the mean size). Their spread doesn't show this error, and how it's shared among the steps is unknown."], "members": [{"member": "Al₃Ti(110)", "rev-vdW-DF2": 0.16, "r²SCAN+rVV10": 0.14, "optB88-vdW": 0.22, "RPBE": -0.09}, {"member": "γ-TiAl(110)", "rev-vdW-DF2": 0.18, "r²SCAN+rVV10": 0.23, "optB88-vdW": 0.24, "RPBE": 0.03}], "agreement": {"margin": 0.05, "all methods but RPBE": {"on_each_member's_sign": {"agree": 2, "disagree": 0}, "on_each_pair's_order": {"agree": 0, "disagree": 0, "too_close_to_tell": 1}}, "all methods": {"on_each_member's_sign": {"agree": 0, "disagree": 1, "too_close_to_tell": 1}, "on_each_pair's_order": {"agree": 0, "disagree": 0, "too_close_to_tell": 1}}, "r²SCAN+rVV10 against rev-vdW-DF2": {"on_each_member's_sign": {"agree": 2, "disagree": 0}, "on_each_pair's_order": {"agree": 0, "disagree": 0, "too_close_to_tell": 1}, "mean_difference": 0.015, "mean_absolute_difference_as_percent_of_the_mean_size": 20.6, "mean_absolute_difference_in_changes_between_members_as_percent_of_their_mean_size": null}, "optB88-vdW against rev-vdW-DF2": {"on_each_member's_sign": {"agree": 2, "disagree": 0}, "on_each_pair's_order": {"agree": 0, "disagree": 0, "too_close_to_tell": 1}, "mean_difference": 0.06, "mean_absolute_difference_as_percent_of_the_mean_size": 35.3, "mean_absolute_difference_in_changes_between_members_as_percent_of_their_mean_size": null}, "RPBE against rev-vdW-DF2": {"on_each_member's_sign": {"agree": 0, "disagree": 1, "too_close_to_tell": 1}, "on_each_pair's_order": {"agree": 0, "disagree": 0, "too_close_to_tell": 1}, "mean_difference": -0.2, "mean_absolute_difference_as_percent_of_the_mean_size": 117.6, "mean_absolute_difference_in_changes_between_members_as_percent_of_their_mean_size": null}}}, {"quantity": "the barrier, as the rise from the reactants to the highest of them, the top and the products, in eV", "methods_and_checks": ["Plane-wave PAW DFT. rev-vdW-DF2 made the structures and vibrations, from starts that learned potentials proposed, and r²SCAN+rVV10, optB88-vdW and RPBE are single points on those structures. optB88-vdW is close kin to rev-vdW-DF2, so their agreement shows little, and RPBE has no dispersion, so it binds large fragments too weakly. A star marks what is adsorbed. Each fragment is alone in its cell on a clean face, where a film that grows is crowded and rough. Energies are electronic, with no zero-point energy unless they say so. Against 15 barriers of small molecules on Ru, Rh, Ir and NiAl, derived from measurements (three are those of functionals that match molecular beams, one of them RPBE), the mean absolute error was 0.41 eV (46% of the mean size) in rev-vdW-DF2, 0.50 (55%) in r²SCAN+rVV10, 0.35 (39%) in optB88-vdW and 0.16 (18%) in RPBE. On average rev-vdW-DF2 put the 7 from the gas 0.56 eV (77%) too low, the 5 splittings on the surface 0.29 eV (31%) too low and the 3 recombinations 0.28 eV (22%) too high. In rev-vdW-DF2, 29 differences between them of over 0.2 eV (0.87 on average) were 58% off, and 86% had the right sign. So rev-vdW-DF2 missed our pass mark (0.2 eV and 25%, with differences under 50% off and 85% right in sign). RPBE met it. Trends between faces are barely tested. No measured case had a halogen, a precursor or a large ligand, or was on Mo or a silicide. In all 26 whole reactions that were checked against tabulated enthalpies (of metal halides, carbonyls and RuO₄), all four methods put the way from the gaseous precursor to the film too far uphill, by a mean 1.6 to 1.9 eV a molecule (47% to 57% of the mean size). Their spread doesn't show this error, and how it's shared among the steps is unknown."], "members": [{"member": "Al₃Ti(110)", "rev-vdW-DF2": 0.67, "r²SCAN+rVV10": 0.67, "optB88-vdW": 0.73, "RPBE": 0.63}, {"member": "γ-TiAl(110)", "rev-vdW-DF2": 0.79, "r²SCAN+rVV10": 0.87, "optB88-vdW": 0.82, "RPBE": 0.68}], "agreement": {"margin": 0.05, "all methods but RPBE": {"on_each_member's_sign": {"agree": 2, "disagree": 0}, "on_each_pair's_order": {"agree": 1, "disagree": 0}}, "all methods": {"on_each_member's_sign": {"agree": 2, "disagree": 0}, "on_each_pair's_order": {"agree": 0, "disagree": 0, "too_close_to_tell": 1}}, "r²SCAN+rVV10 against rev-vdW-DF2": {"on_each_member's_sign": {"agree": 2, "disagree": 0}, "on_each_pair's_order": {"agree": 1, "disagree": 0}, "mean_difference": 0.04, "mean_absolute_difference_as_percent_of_the_mean_size": 5.5, "mean_absolute_difference_in_changes_between_members_as_percent_of_their_mean_size": 66.7}, "optB88-vdW against rev-vdW-DF2": {"on_each_member's_sign": {"agree": 2, "disagree": 0}, "on_each_pair's_order": {"agree": 1, "disagree": 0}, "mean_difference": 0.045, "mean_absolute_difference_as_percent_of_the_mean_size": 6.2, "mean_absolute_difference_in_changes_between_members_as_percent_of_their_mean_size": 25.0}, "RPBE against rev-vdW-DF2": {"on_each_member's_sign": {"agree": 2, "disagree": 0}, "on_each_pair's_order": {"agree": 0, "disagree": 0, "too_close_to_tell": 1}, "mean_difference": -0.075, "mean_absolute_difference_as_percent_of_the_mean_size": 10.3, "mean_absolute_difference_in_changes_between_members_as_percent_of_their_mean_size": 58.3}}}]}